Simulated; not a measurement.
{"fragment": "WOI3", "formula": "WOI3", "face": "tetragonal WSi₂(112)", "about": "Part of a network of reactions for the thermal atomic layer deposition of WSi2 on itself. The slab was cut from the crystal at rev-vdW-DF2's lattice (a = 3.226, c = 7.858 Å), and is 8.4 Å thick, with its lowest 57% of atoms held and Si outermost. In rev-vdW-DF2 it had the lowest surface energy of 19 endings of 9 low-index faces that aren't polar, each in its smallest cell, at chemical potentials midway between those of the film's equilibria with its two neighbouring solids. In rev-vdW-DF2's tests of this slab with Cl, CO and an adatom, a finer k-mesh than the energies' moved an energy of adsorption by up to 0.005 eV (0.3%), a wider cell (where the site was the same) by 0.04 eV (2.4%), and more held layers by 0.09 eV (5.5%), where the percentages are of those energies' mean size. Its outer atoms shift off their symmetric places, in patterns that lie within 0.02 eV a cell of one another. The film is taken to be this form of the crystal, though it may grow in another, or be amorphous.", "method": "Plane-wave PAW DFT. rev-vdW-DF2 made the structures and vibrations, from starts that learned potentials proposed, and r²SCAN+rVV10, optB88-vdW and RPBE are single points on those structures. optB88-vdW is close kin to rev-vdW-DF2, so their agreement shows little, and RPBE has no dispersion, so it binds large fragments too weakly. A star marks what is adsorbed. Each fragment is alone in its cell on a clean face, where a film that grows is crowded and rough. Energies are electronic, with no zero-point energy unless they say so. The slab is W24Si60, with its lowest 48 atoms held, in a cell of 1.24 nm² by 25 Å, with a dipole correction. Its k-mesh is 2×2 shifted for structures and 3×3 for energies, which are extrapolated from a Gaussian smearing of 0.2 eV. Each energy had a search for lower electronic states. rev-vdW-DF2's also tested for a magnet, and the other methods have spin only where it found one. Free molecules and solids were relaxed in rev-vdW-DF2 too, in cells and meshes of their own, and each method has one cutoff for them and the slab. Atoms count as bonded within 1.22 times the sum of their covalent radii plus 0.1 Å, and hollows of different stacking aren't told apart. Wavenumbers are with the slab held still, so by the reduced mass the stretch of a bond to one of its atoms is too low, by up to about half where that atom is much the lighter.", "search": "The learned potential PET-MAD relaxed 112 starts, which were made by docking it at random sites. It then tried 96 changes to the lowest. Another learned potential relaxed 144 more starts. DFT relaxed 4 of the proposed structures.", "known_errors": ["Against 9 binding energies of H, O and small molecules on Ru, Rh and Ir, derived from measurements, the mean absolute error was 0.33 eV (29% of the mean size) in rev-vdW-DF2, 0.49 (43%) in r²SCAN+rVV10, 0.33 (29%) in optB88-vdW and 0.29 (25%) in RPBE. In rev-vdW-DF2, all of them were too strong. RPBE's error is mostly that of NH₃ and two alkanes, which it binds too weakly or not at all. In rev-vdW-DF2, 7 differences between them of over 0.2 eV (0.61 on average) were 25% off, and 100% had the right sign. So rev-vdW-DF2 missed our pass mark (0.2 eV and 25%, with differences under 50% off and 85% right in sign). Trends between faces are barely tested. No measured case had a halogen, a precursor or a large ligand, or was on Mo or a compound.", "In all 26 whole reactions that were checked against tabulated enthalpies (of metal halides, carbonyls and RuO₄), all four methods put the way from the gaseous precursor to the film too far uphill, by a mean 1.6 to 1.9 eV a molecule (47% to 57% of the mean size). Their spread doesn't show this error, and how it's shared among the steps is unknown.", "A random 75 early fragments were searched again, about three times as hard and from another seed. In rev-vdW-DF2 that found a state over 0.1 eV lower (3% of a mean formation energy) in 6 of them, by at most 0.8 eV. The larger ones among them had had about 50 to 65 starts on PET-MAD, where later ones have 112."], "first_starts_that_became_something_else_on_PET-MAD": {"WOI2* + I*": 48, "WOI* + 2 I*": 5, "WO* + 3 I*": 4, "WI2* + I* + O*": 1}, "adsorption_energy_eV": {"reaction": "WOI3(g) → WOI3*", "unpaired_electrons_in_the_gas": 1, "rev-vdW-DF2": -3.79, "r²SCAN+rVV10": -4.09, "optB88-vdW": -3.67, "RPBE": -1.83, "range": "2.26 eV, 68% of their mean size (0.42 eV without RPBE)", "signs": "agree"}, "formation_energy_eV": {"reaction": "W(solid) + 3 HI(g) + H2O(g) → WOI3* + 2.5 H2(g)", "rev-vdW-DF2": -4.22, "r²SCAN+rVV10": -4.52, "optB88-vdW": -4.44, "RPBE": -2.45, "range": "2.07 eV, 53% of their mean size (0.30 eV without RPBE)", "signs": "agree"}, "desorption": {"about": "Whole, by detailed balance with an ideal gas, assuming that every collision sticks with no barrier, on 15 sites a nm². It may react sooner. The adsorbate's atoms vibrate harmonically on a rigid slab, with imaginary modes and those under 50 cm⁻¹ raised to that, which understates the entropy of what is loosely bound.", "°C": [200, 300, 400], "rev-vdW-DF2_zero_point_change_on_adsorbing_eV": 0.03, "free_energy_of_adsorption_at_10_Pa_eV": {"rev-vdW-DF2": [-2.21, -1.89, -1.58], "r²SCAN+rVV10": [-2.51, -2.19, -1.88], "optB88-vdW": [-2.08, -1.77, -1.45], "RPBE": [-0.25, 0.07, 0.38]}, "log10_rate_constant_per_s": {"rev-vdW-DF2": [-20.0, -13.2, -8.4], "r²SCAN+rVV10": [-23.2, -15.8, -10.6], "optB88-vdW": [-18.7, -12.1, -7.4], "RPBE": [0.9, 4.1, 6.3], "range": [24.1, 19.9, 16.9], "range_without_RPBE": [4.5, 3.7, 3.2]}}, "in_rev-vdW-DF2": {"bonded": "W to 5 Si and 2 W; I to 1 Si (×2); I to 2 Si; O to 1 Si and 1 W", "bonds_to_the_slab_Å": {"W1–Si(s)": [2.53, 2.53, 2.54, 2.62, 3.18], "W1–W(s)": [3.13, 3.18], "I2–Si(s)": [2.67], "I3–Si(s)": [3.1], "I4–Si(s)": [2.95, 3.1], "O5–Si(s)": [1.67], "O5–W(s)": [2.2]}, "own_bonds_Å": {"W1–I2": 2.97, "W1–I3": 2.88, "W1–I4": 3.0, "W1–O5": 2.1}, "bader_charge_e": -1.66, "bader_charges_e": {"W1": 0.74, "I2": -0.31, "I3": -0.4, "I4": -0.31, "O5": -1.38}, "work_function_eV": {"clean": 4.63, "with_it": 5.06}, "d_band_centre_of_the_bonded_atoms_when_clean_eV": -0.31, "largest_move_of_a_slab_atom_Å": 0.72, "wavenumbers_cm-1": "24 30 35 51 54 78 96 99 101 145 156 174 371 398 656", "poses_and_their_eV_above_it_on_the_structures_mesh": [["W to 5 Si and 2 W; I to 1 Si (×2); I to 2 Si; O to 1 Si and 1 W", 0.0], ["W to 5 Si and 2 W; I to 1 Si (×2); O to 2 Si", 0.19], ["W to 5 Si and 2 W; I to 2 Si; I to 1 Si (×2); O to 2 Si and 1 W", 0.21]], "structure_Å": "W1 0.00 0.00 0.74; I2 1.80 -1.68 2.39; I3 -1.86 -1.05 2.66; I4 1.01 2.20 2.51; O5 -1.50 1.47 0.73; Si(s) -0.09 -0.07 -1.79; W(s) 2.37 -0.81 -1.21; W(s) -0.80 2.36 -1.15; Si(s) -1.73 -1.62 -0.38; Si(s) 1.63 1.52 -0.45; Si(s) 0.70 -2.34 0.04; Si(s) -2.88 1.06 -0.10; Si(s) 0.98 3.87 0.08"}, "doubts": ["Some of these results are doubtful; see the notes after them."], "notes_on_the_results": {"doubts": ["It moves distant atoms of the slab by up to 0.57 Å, so its energy may include a change of the face itself.", "In DFT 1 of its 4 starts didn't stay whole, and the lowest of those became WOI2* + I*, so this minimum may be a high and short-lived one, whose energy is no guide to how strongly the face binds it."]}, "run_times": ["a search for a fragment's poses with the learned potential PET-MAD (89 atoms): 737 s on 16 vCPUs (AMD EPYC).", "relaxations with a learned potential, and not DFT (89 atoms): 18 s on one shared H100.", "rev-vdW-DF2 relaxation of a slab, 5 runs (84 to 89 atoms): 26 to 289 s each on 16 vCPUs (AMD EPYC, Intel Xeon).", "rev-vdW-DF2 single point on a slab, with a search for lower electronic states, 3 runs (84 to 89 atoms): 16 to 885 s each on 16 vCPUs (AMD EPYC, Intel Xeon).", "r²SCAN+rVV10 single point on a slab, with a search for lower electronic states, 2 runs (84 to 89 atoms): 82 to 111 s each on 16 vCPUs (AMD EPYC).", "optB88-vdW single point on a slab, with a search for lower electronic states, 2 runs (84 to 89 atoms): 29 to 53 s each on 16 vCPUs (AMD EPYC, Intel Xeon).", "RPBE single point on a slab, with a search for lower electronic states, 2 runs (84 to 89 atoms): 19 to 54 s each on 16 vCPUs (AMD EPYC, Intel Xeon).", "rev-vdW-DF2 force constants of an adsorbate by finite differences in the DFT code (89 atoms): 447 s on 16 vCPUs (Intel Xeon)."]}